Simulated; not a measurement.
{"formula": "Fe2MnAl", "space_group": "I4mm", "property": "dilute substitutional solute", "of": {"solute": "Te"}, "method": {"name": "r²SCAN supercell, relaxed in a fixed cell and corrected for its strain", "program": "dft", "known_error": "In pure non-magnetic metals, plain r²SCAN missed 22 measured heats of solution by 0.13 eV on average and up to 0.5, 32 changes of volume by 0.6 Å³ and up to 3.8, with transition metals' the worst, and 18 bindings with a vacancy by 0.07 eV and up to 0.2, and all three heats at saturation were 0.3 to 0.7 eV too high; no compound was checked; no magnet was checked in this functional."}, "notes": ["One atom of Te took the place of one of Al or Fe or Mn in an antiferromagnetic supercell of 64 atoms that repeats every 10.2 Å, and the atoms were relaxed in the fixed cell. Each of three unlike sites was calculated.", "The remaining notes are on the crystal's structure and ground state.", "r²SCAN puts the magnetic metals Cr, Fe and Co too low in energy beside many of their compounds, so one that has been made can seem unstable, most of all where that element is among its competing phases.", "A non-collinear magnetic order, of which none was calculated, may be lower.", "r²SCAN can give a metal moments that are too large, or that the real one lacks, and can choose the wrong order."], "caution": "The crystal's structure or ground state is in some doubt; see the notes after the results.", "structure": {"cell": {"a": 3.622, "c": 7.718}, "sites": [["Fe", "4b", 0, 0.5, 0], ["Mn", "2a", 0, 0, 0.2472], ["Al", "2a", 0, 0, 0.7485]], "relaxed_in": "r²SCAN", "starting_structure": "a calculated one from the Materials Project"}, "values": {"replaces": "Al", "heat_of_solution_from_its_element_eV": 0.93, "chemical_potential_of_the_replaced_atom_for_that_heat_from_its_element_eV": -0.63, "heat_of_solution_at_saturation_eV": 2.1, "change_of_volume_Å3_per_solute_atom": 9.3}, "ground_state": {"method": "r²SCAN", "program": "dft", "energy_above_hull_meV_per_atom": 85, "magnetic_order": "antiferromagnetic"}, "notes_on_the_results": {"notes": ["Its heat of solution on Al is 0.93 eV, counted from trigonal Te (space group P3_121). By these energies the host lies above a mixture of other phases, and so can't grow in equilibrium. The conditions that those would set stand in for its growth, and of them the one that favours the solute most is taken, with a chemical potential, counted from the element at 0 K, of −0.63 eV for Al, in equilibrium with solid Fe₃Al from our own calculations and solid Fe₅Al (structure by analogy). The heat would be 1.75 eV on Fe and 1.86 eV on Mn, in the growth that favours each. So those differences needn't be site preferences. The Te prefers the site of Al to that of Fe by 0.84 eV where the host is grown poorest in Al, and the site of Al to that of Fe by 0.79 eV where it is poorest in Fe or Mn. At saturation the heat on Al is 2.10 eV, with chemical potentials, counted from the elements at 0 K, of −1.18 eV for Te and −0.63 eV for Al, in equilibrium with solid Fe₃Al from our own calculations, solid Mn₃Al from our own calculations, solid MnTe from our own calculations and solid Fe₅Al (structure by analogy). That heat depends on how stable solid Fe₃Al, solid Mn₃Al, solid MnTe and solid Fe₅Al really are, for which only a predicted structure was used. The higher the heat at saturation, the less dissolves. The host lies 85 meV per atom above its competing phases of other formulas, and is taken as level with them for the chemical potentials, which is a convention: setting them by the host and some of those phases could move a heat by many times that much.", "With the Te on Al, relaxing moves the nearest atoms: 4 Mn by 0.06 Å outwards; 8 Fe by 0.06 Å outwards. The Te stays on the site, and as nearest neighbours has 4 Mn at 2.62 Å and 8 Fe at 2.71 Å. By the cell's stress and the host's bulk modulus, each atom of Te would swell the crystal by 9.3 Å³, or 74% of a mean atom's volume. For the fixed cell's strain, 0.02 eV has been taken off its energy there. For a large misfit, larger cells changed the heats by up to 0.2 eV in our three tests, and may change them by more. The Te itself has next to no moment. The cell has a net moment of 0.75 μB.", "On Fe the Te would change the volume by +14.6 Å³, and has 4 Fe at 2.63 Å, 4 Mn at 2.66 Å and 4 Al at 2.83 Å. On Mn it would change the volume by +13.5 Å³, and has 8 Fe at 2.69 Å and 4 Al at 2.68 Å.", "No site between the atoms was calculated. Each cell was relaxed again after the Te had been pushed 0.3 Å off its place, so that no symmetry could hold it. That gained no more than 0.02 eV. A lower form may still have been missed. Zero-point motion and the entropy of vibrations are left out.", "The remaining notes are on the crystal's structure and ground state.", "The crystal's structure is within 0.1 Å of space group I4/mmm.", "The crystal's relaxation began in space group Fm-3m with 4 atoms in the primitive cell, and didn't keep that symmetry.", "Another structure of this formula, one from the Materials Project in space group F-43m, lies 71 meV per atom below the crystal."]}, "run_times": {"this_property": ["Choice of a supercell: 3 s on 16 vCPUs (AMD EPYC).", "r²SCAN single point (8 atoms, 1,600 k-points, spin-polarised): 12 s on 16 vCPUs (AMD EPYC).", "r²SCAN single point, 5 runs (spin-polarised): from 12 s (8 atoms, 1,600 k-points) to 5.0 min (64 atoms, 200 k-points) on 16 vCPUs (AMD EPYC), summing to 12 min.", "r²SCAN relaxation in a fixed cell, 9 runs (64 atoms, 3×3×3 k-mesh, spin-polarised): from 59 s (4 steps) to 3.8 min (5 steps) on 16 vCPUs (AMD EPYC), summing to 19 min.", "Together these used 8.2 vCPU-hours.", "Its runs, timed or not, include those on the perfect crystal, but not any shared ones behind its elements' energies and its competing phases."]}}